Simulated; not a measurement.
{"formula": "MnNi5Zn4", "space_group": "P4/mmm", "property": "plasma frequency and Fermi velocity", "method": {"name": "r²SCAN", "program": "The DFT code and BoltzTraP2 26.3.1", "known_error": "In our tests on 28 metals, its plasma frequencies missed the measured ones by 13% in the median and were mostly too high, most of all in the magnets Fe and FeSn, at 1.7 and 2.6 times the measured."}, "notes": ["BoltzTraP2 interpolated the bands from 1143 irreducible k-points. The sums over the Fermi surface are at 300 K, without spin–orbit coupling. The plasma frequency is Drude's, unscreened. All electrons are taken to have one mean free path λ, which isn't calculated. Correlations that make electrons heavier are left out.", "These are the figures of the magnetic order that is given, and can change much with that order.", "The remaining notes are on the crystal's structure and ground state.", "r²SCAN can give a metal moments that are too large, or that the real one lacks, and can choose the wrong order."], "caution": "The crystal's structure or ground state is in some doubt; see the notes after the results.", "values": {"plasma_frequency_eV": 5.48, "rms_fermi_velocity_1e5_m_per_s": 6.18, "resistivity_times_mean_free_path_1e-16_ohm_m2": 11.4, "lowest_plasma_frequency_eV": 5.14, "highest_plasma_frequency_eV": 5.64, "resistivity_times_mean_free_path_along_best_axis_1e-16_ohm_m2": 10.4, "resistivity_times_mean_free_path_along_worst_axis_1e-16_ohm_m2": 14.2, "spin_polarisation_of_current_percent": 67}, "structure": {"cell": {"a": 2.874, "c": 14.209}, "sites": [["Mn", "1a", 0, 0, 0], ["Ni", "1d", 0.5, 0.5, 0.5], ["Ni", "2h", 0.5, 0.5, 0.1019], ["Ni", "2h", 0.5, 0.5, 0.3022], ["Zn", "2g", 0, 0, 0.2025], ["Zn", "2g", 0, 0, 0.401]], "relaxed_in": "r²SCAN", "starting_structure": "a calculated one from the Alexandria database"}, "ground_state": {"method": "r²SCAN", "program": "dft", "energy_above_hull_meV_per_atom": 16, "magnetic_order": "ferromagnetic", "kind_of_order_is_decided_in_this_method": false}, "notes_on_the_results": {"notes": ["The plasma frequency is 5.64 eV in the ab plane and 5.14 along c, with a root mean square of 5.48.", "The resistivity times λ is 10.4 × 10⁻¹⁶ Ω m² in the ab plane and 14.2 along c, with a harmonic mean of 11.4.", "The mean plasma frequency is 5.00 eV for the majority spin and 2.24 eV for the minority spin, which add in squares. In these sums the two spins have 0.19 and 0.17 states per eV and atom, with root-mean-square velocities of 7.77 and 3.67 × 10⁵ m/s. With one relaxation time, the current's spin polarisation is 67%, in favour of the majority spin.", "The remaining notes are on the crystal's structure and ground state.", "The magnetic order is undecided, since the lowest states are too close to rank with confidence."]}, "run_times": {"this_property": ["r²SCAN single point with band energies, 9 runs (10 atoms, 784 k-points, spin-polarised): from 16 s (bands at 84 k-points) to 50 s (bands at 320 k-points) on 16 vCPUs, summing to 4.7 min.", "BoltzTraP2, band interpolation and Boltzmann transport, 4 runs (10 atoms): from 18 s (23 bands, 84 irreducible k-points) to 29 s (24 bands, 1,143 irreducible k-points) on 4 vCPUs (AMD EPYC), summing to 91 s.", "Together these used 82 vCPU-minutes."]}}